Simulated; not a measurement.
{"material": "amorphous Zn₅₄Ga₄₆ oxide", "family": "amorphous oxide semiconductors", "design": {"base": "Zn", "second": "Ga", "second_percent": 46, "third": null, "third_percent": 0, "fourth": null, "fourth_percent": 0}, "nominal_atomic_percent": {"Ga": 20.63, "O": 55.16, "Zn": 24.22}, "method": "One cell of this glass, which learned potentials quenched from the melt and DFT then relaxed. One cell's values scatter about the glass's. Springs kept the hot anions from pairing. So fast a quench leaves more disorder than a real glass has, and the composition may really crystallise or unmix. VASP then calculated the cells in r²SCAN+rVV10 at one k-point, without spin. A cell counts as relaxed if no force is over 0.15 eV/Å. A learned potential proposes how the ions follow a strain or a field, and directions in which it slides are pinned. That can leave one cell's modulus a fifth too high. The moduli are Voigt's averages, an upper bound. Neighbours are counted within 1.32 times the cation's usual distance to its three nearest anions, and their means are over the cations. The mean bond length averages each kind of bond's median. The formation energy is from the elements' crystals and molecules, whose runs had their own cutoff and k-meshes, with no correction. The electrons' responses are plain r²SCAN's. ε∞ is from our DFT code, by perturbation theory on a 3×3×3 mesh, with the cells as VASP had relaxed them. The ions' part of κ is VASP's, with Born charges from a finite field at one k-point. The spectrum is VASP's, of independent electrons on a 3×3×3 mesh, with the empty bands raised by HSE06's shift. Tauc's line is fitted where α is 30,000 to 200,000 per cm, and no gap is given where it ends well below the cells' lowest transitions. The index is at 633 nm, from our DFT code's ε∞, with that spectrum's dispersion.", "check_against_measurements": {"summary": "Against measurements on dense films and bulk glasses of oxides and oxynitrides, this method's mean error, and its root-mean-square error in a change, were: density 1% low and 5% (45 cases); Young's modulus 18% low and 21% (29 cases); index 1% high and 3% (34 cases); dielectric constant κ 3% low and 37% (76 cases); Tauc gap 13% low and 23% (31 cases, and 1 with no value). Over amorphous materials of all sorts, they were 1% high and 2% for 50 bond lengths, and 1% high and 13% for 53 coordination numbers. No formation energy or thermal conductivity was compared. Those cases had ε∞ from VASP's finite field at one k-point, so the index and κ with our DFT code's ε∞ haven't been compared with measurements.", "properties": {"density": {"bar": "met", "least_change_taken_as_resolved": "12%"}, "Young's modulus": {"bar": "missed, with an error in a change of 21% (23% among films), against a bar of 11% and 64% for predicting no change", "least_change_taken_as_resolved": "26%"}, "refractive index": {"bar": "missed, with an error in a change of 4.1% among films, against a bar of 3.5% and 19% for predicting no change", "least_change_taken_as_resolved": "7%"}, "dielectric constant κ": {"bar": "missed, with an error in a change of 37% (45% among films), against a bar of 15% and 90% for predicting no change", "least_change_taken_as_resolved": "57%"}, "mean bond length": {"bar": "missed, with an error in a change of 2.7% among films, against a bar of 2% and 22% for predicting no change", "least_change_taken_as_resolved": "4%"}, "mean coordination number": {"bar": "missed, with an error in a change of 13% (15% among films), against a bar of 10% and 69% for predicting no change", "least_change_taken_as_resolved": "17%"}}}, "atoms_in_the_cell": {"Ga": 20, "O": 53, "Zn": 23}, "density_g_per_cm3": 5.338, "youngs_modulus_gpa": 95.656, "mean_coordination": 4.256, "mean_bond_length_angstrom": 1.934, "formation_energy_ev_per_atom": -1.789, "static_dielectric_constant": 11.147, "refractive_index": 1.986, "bulk_modulus_gpa": 84.297, "shear_modulus_gpa": 36.486, "electronic_dielectric_constant": 3.793, "hse06_gap_between_levels_at_gamma_ev": 3.044, "failures": [], "structure_from_the_learned_potential": {"cubic_cell_side_angstrom": 10.545, "positions_angstrom": {"Ga": [[5.553, 5.242, 1.218], [0.284, 7.641, 0.524], [2.318, 0.683, 7.228], [7.302, 8.783, 8.417], [1.537, 4.048, 7.627], [10.025, 6.192, 8.548], [3.799, 3.94, 4.81], [10.422, 6.216, 3.283], [8.438, 0.726, 10.476], [4.45, 7.439, 7.704], [0.507, 4.472, 0.47], [6.053, 2.996, 9.905], [8.07, 0.969, 4.8], [6.935, 5.532, 8.617], [3.782, 0.098, 9.947], [0.476, 0.64, 4.699], [1.579, 6.519, 5.804], [7.618, 4.074, 3.469], [6.548, 9.103, 5.89], [7.332, 8.253, 0.597]], "O": [[6.807, 6.646, 1.655], [10.427, 3.444, 7.144], [7.095, 7.3, 9.482], [7.132, 1.944, 0.415], [4.501, 3.937, 0.028], [4.632, 5.429, 4.256], [5.007, 2.788, 5.697], [6.304, 3.556, 8.154], [7.072, 9.253, 2.197], [1.036, 5.872, 7.603], [1.85, 4.291, 9.674], [9.301, 7.639, 3.816], [0.086, 7.792, 9.254], [6.11, 3.959, 2.427], [4.696, 1.03, 2.778], [9.832, 1.151, 9.366], [8.175, 1.694, 6.449], [9.66, 5.162, 10.043], [3.291, 7.448, 6.28], [3.966, 6.265, 1.286], [1.692, 7.013, 3.855], [6.354, 7.638, 4.881], [3.894, 8.634, 3.362], [7.55, 9.766, 9.931], [7.807, 2.163, 3.369], [0.649, 0.608, 6.522], [5.55, 5.995, 7.462], [0.46, 2.863, 1.246], [6.437, 0.064, 4.89], [1.698, 8.662, 1.033], [2.672, 3.011, 3.713], [10.338, 2.287, 4.281], [9.028, 4.885, 2.62], [2.45, 4.563, 5.975], [1.638, 0.099, 3.425], [4.767, 1.552, 9.282], [8.17, 9.021, 6.83], [3.507, 0.21, 5.905], [0.686, 6.032, 1.516], [2.586, 10.042, 8.621], [2.557, 1.132, 0.504], [5.599, 8.929, 7.527], [0.787, 8.19, 6.316], [7.488, 4.57, 5.237], [4.688, 9.442, 0.404], [2.613, 2.449, 7.896], [9.144, 7.951, 1.135], [6.859, 4.773, 10.348], [8.492, 5.829, 7.594], [0.098, 5.346, 4.931], [3.31, 7.243, 9.143], [9.554, 0.471, 1.435], [9.379, 10.249, 4.408]], "Zn": [[4.571, 2.514, 7.572], [6.205, 1.99, 2.128], [9.793, 1.665, 7.526], [3.443, 8.007, 0.469], [1.907, 8.815, 2.944], [6.916, 3.084, 6.401], [4.752, 1.076, 4.726], [0.615, 1.107, 0.24], [5.18, 9.701, 2.344], [3.416, 8.999, 5.201], [9.628, 8.532, 5.594], [8.374, 5.579, 0.892], [5.965, 5.904, 5.564], [1.059, 3.647, 4.64], [3.025, 2.727, 10.043], [2.75, 1.484, 2.514], [3.601, 6.657, 3.238], [9.115, 9.443, 2.551], [9.679, 2.213, 2.467], [7.368, 7.523, 3.307], [1.598, 8.334, 8.13], [9.278, 4.684, 6.182], [3.313, 5.517, 10.036]]}}, "structure_relaxed_by_dft": {"cubic_cell_side_angstrom": 10.523, "positions_angstrom": {"Ga": [[5.521, 5.223, 1.224], [0.268, 7.642, 0.508], [2.328, 0.679, 7.228], [7.296, 8.765, 8.397], [1.537, 4.05, 7.623], [9.986, 6.197, 8.524], [3.797, 3.937, 4.788], [10.408, 6.206, 3.261], [8.444, 0.723, 10.46], [4.426, 7.436, 7.703], [0.496, 4.455, 0.467], [6.053, 2.983, 9.892], [8.067, 0.971, 4.79], [6.908, 5.51, 8.603], [3.824, 0.076, 9.93], [0.482, 0.634, 4.706], [1.585, 6.505, 5.789], [7.601, 4.074, 3.45], [6.523, 9.099, 5.873], [7.265, 8.255, 0.601]], "O": [[6.748, 6.646, 1.663], [10.416, 3.435, 7.097], [7.053, 7.282, 9.463], [7.144, 1.945, 0.431], [4.48, 3.917, 0.018], [4.635, 5.426, 4.23], [5.009, 2.788, 5.682], [6.308, 3.548, 8.134], [7.065, 9.252, 2.215], [1.029, 5.88, 7.591], [1.836, 4.275, 9.641], [9.283, 7.629, 3.798], [0.054, 7.812, 9.217], [6.077, 3.939, 2.431], [4.679, 1.031, 2.759], [9.848, 1.152, 9.359], [8.151, 1.671, 6.459], [9.625, 5.146, 10.01], [3.293, 7.419, 6.254], [3.926, 6.24, 1.28], [1.687, 7.006, 3.831], [6.334, 7.619, 4.88], [3.873, 8.619, 3.353], [7.534, 9.756, 9.911], [7.806, 2.164, 3.355], [0.651, 0.6, 6.532], [5.497, 5.962, 7.467], [0.486, 2.84, 1.246], [6.421, 0.078, 4.861], [1.672, 8.687, 1.018], [2.652, 3.017, 3.695], [10.301, 2.279, 4.289], [9.019, 4.885, 2.599], [2.458, 4.565, 5.971], [1.653, 0.101, 3.434], [4.799, 1.53, 9.256], [8.157, 9.009, 6.804], [3.506, 0.215, 5.892], [0.7, 6.03, 1.49], [2.608, 10.004, 8.612], [2.586, 1.104, 0.502], [5.579, 8.921, 7.518], [0.808, 8.195, 6.278], [7.474, 4.573, 5.222], [4.726, 9.384, 0.414], [2.624, 2.445, 7.888], [9.09, 7.891, 1.12], [6.841, 4.762, 10.342], [8.455, 5.83, 7.567], [0.101, 5.345, 4.92], [3.277, 7.23, 9.14], [9.563, 0.444, 1.44], [9.369, 10.221, 4.404]], "Zn": [[4.579, 2.516, 7.559], [6.2, 1.973, 2.132], [9.778, 1.661, 7.521], [3.421, 7.993, 0.485], [1.885, 8.803, 2.932], [6.916, 3.079, 6.378], [4.735, 1.084, 4.704], [0.649, 1.051, 0.259], [5.176, 9.679, 2.369], [3.382, 8.985, 5.191], [9.612, 8.512, 5.586], [8.35, 5.619, 0.884], [5.936, 5.891, 5.574], [1.044, 3.63, 4.67], [3.009, 2.708, 10.017], [2.74, 1.493, 2.499], [3.59, 6.647, 3.226], [9.104, 9.402, 2.556], [9.677, 2.2, 2.461], [7.346, 7.496, 3.307], [1.586, 8.32, 8.105], [9.254, 4.694, 6.158], [3.309, 5.494, 10.005]]}}, "run_times": ["melt and quench on the learned potential PET-MAD-S 1.6, 6 runs (96 to 98 atoms): 5,870 to 8,050 s each on 4 vCPUs (AMD EPYC).", "r²SCAN response to a field in our DFT code, 4 runs (96 to 98 atoms): 24 to 33 s each on one H100."]}